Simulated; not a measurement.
{"formula": "K2LiTiAs2", "space_group": "Ibam", "property": "band gap", "method": {"name": "HSE06, without phonons or spin–orbit coupling", "program": "dft", "known_error": "In our tests on 44 magnetic insulators of 3d metals, HSE06 missed the measured gap, mostly an edge of absorption, by 0.7 eV on average, and was usually too wide."}, "notes": ["Whether the gap is direct is judged in the zone of the magnetic cell, which is twice as large as the crystal's primitive cell and folds its bands.", "HSE06 can hold up moments and open a false gap in a compound that is really a metal, as many with one d electron or a mixed valence are.", "The remaining notes are on the crystal's structure and ground state.", "r²SCAN+rVV10 can choose the wrong magnetic order, or give one to a crystal that really has none."], "structure": {"cell": {"a": 6.416, "b": 14.919, "c": 6.313}, "sites": [["K", "8j", 0.2194, 0.1774, 0], ["Li", "4a", 0, 0, 0.25], ["Ti", "4b", 0.5, 0, 0.25], ["As", "8j", 0.2282, 0.4084, 0]], "relaxed_in": "r²SCAN+rVV10", "starting_structure": "a calculated one, made by putting other elements into a structure from the Materials Project or the Crystallography Open Database and relaxing it with the learned potential PET-OMat"}, "values": {"band_gap_eV": 1.68, "gap_type": "indirect", "least_direct_gap_eV": 1.76, "sizes_of_the_largest_moments_within_atomic_spheres_μB": {"Ti": 0.86}}, "ground_state": {"method": "r²SCAN+rVV10", "program": "dft", "energy_above_hull_meV_per_atom": 0, "band_gap_eV": 0.76, "magnetic_order": "antiferromagnetic"}, "run_times": {"this_property": ["HSE06 single point with band energies (24 atoms, 16 k-points, bands at 6 k-points, spin-polarised): 81 s on 32 vCPUs (Intel Xeon)."]}}